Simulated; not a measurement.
{"formula": "Ti2FeCu", "space_group": "Fm-3m", "property": "magnetic ground state among collinear orders", "method": {"name": "r²SCAN", "program": "dft", "known_error": "On metals of V to Ni other than oxides and halides in our tests, it told rightly whether a magnet has a net moment or is an antiferromagnet in 82 of 96, made strong magnets' net moments 14% too large on average, and gave moments to 13 of 22 that have no magnetic order. Its competing phases and elements may have used any of our builds. Put on one zero, their energies agreed within 0.13 meV per atom in nine of ten, but about one magnetic run in fifty ended in another state."}, "notes": ["The moments are spins alone, and a site's is that within a sphere whose radius is about 0.4 of its atom's shortest bond.", "The polarisation is averaged over about 0.1 eV.", "Moments that are too large can reverse the polarisation's sign, as they do in iron.", "r²SCAN puts the magnetic metals Cr, Fe and Co too low in energy beside many of their compounds, so one that has been made can seem unstable, most of all where that element is among its competing phases.", "In our tests r²SCAN made most magnetic metals' net moments too large, a few by over half. A weak moment can be several times too large, and even a large one may not be real."], "caution": "Some of these results are doubtful; see the notes after them.", "values": {"magnetic_order": "ferrimagnetic", "kind_of_order_is_decided_in_this_method": true, "net_moment_μB_per_formula_unit": 0.39, "magnetisation_T": 0.082, "site_moments_μB": {"Ti": 0.7, "Fe": -1.77, "Cu": 0.11}, "spin_polarisation_at_fermi_level_percent": 7, "list_of_orders": [{"order": "the ground state's order (spins opposed in all of the Fe–Ti pairs at 2.62 Å and none of the Fe–Fe pairs at 4.28 Å)", "energy_meV_per_magnetic_atom": 0}, {"order": "spins opposed in 2/3 of the Fe–Fe pairs at 4.28 Å (no moment on Ti and 1.3 μB on Fe)", "energy_meV_per_magnetic_atom": 154}, {"order": "spins opposed in 3/4 of the Fe–Ti pairs at 2.62 Å and half of the Fe–Fe pairs at 4.28 Å (0.3 μB on Ti and 1.2 μB on Fe)", "energy_meV_per_magnetic_atom": 170}]}, "structure": {"cell": {"a": 6.056}, "sites": [["Ti", "8c", 0.25, 0.25, 0.25], ["Fe", "4a", 0, 0, 0], ["Cu", "4b", 0.5, 0.5, 0.5]], "relaxed_in": "r²SCAN", "starting_structure": "a calculated one from the Alexandria database"}, "ground_state": {"method": "r²SCAN", "program": "dft", "energy_above_hull_meV_per_atom": 53}, "notes_on_the_results": {"notes": ["By their coarse meshes of k-points, the list's energies can be several meV off.", "Another structure of this formula, one from the Materials Project in space group P4/mmm, lies 23 meV per atom below the crystal.", "This is the lowest state found from 13 collinear starts. The list's distances and energies, per Fe, are from rougher runs with fewer k-points, on the structure relaxed from parallel spins. Some spins of a parallel start turned over by themselves, so there is no relaxed parallel state to compare with. The list leaves out the state without moments, which lies at +212."]}}